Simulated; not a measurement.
{"formula": "Y4C3", "space_group": "I-43d", "property": "surface energy and band edges", "of": {"face": "(2 1 1)", "terminations": ["half a plane of Y, with Y at 0.29 Å and C at 0.69 Å beneath it as cut", "half a plane of Y, with Y at 0.75 Å and C at 1.32 Å beneath it as cut"]}, "method": {"name": "r²SCAN on a slab, with HSE06 for the band edges that are marked so", "program": "dft", "known_error": "We haven't tested such a face's values against measurement."}, "notes": ["The surface stress is rough: in our test on one face of a metal, it went from 0.8 to 1.9 N/m with the mesh and the thickness.", "The cut leaves half of one plane on each side, and a face that ends in a whole plane can have very different values.", "The cut breaks 26.3 Y–C (2.43 to 3.08 Å) bonds per nm², for the two new faces together.", "The slab's two sides differ, so its energy and stress are their means, and any pair of numbers is in the order of the terminations.", "The slab is bare and stoichiometric. A learned potential (PET-OMat) chose its cut and starting positions, from which r²SCAN relaxed it, with its middle held. A reconstruction may have been missed.", "The remaining notes are on the crystal's structure and ground state.", "In an intermetallic compound, boride, carbide or silicide of a transition metal, the gap in r²SCAN can be too wide as well as too narrow."], "caution": "Some of these results are doubtful; see the notes after them.", "values": {"mean_surface_energy_J_per_m2": 1.52, "ionisation_energy_eV": null, "electron_affinity_eV": null, "mean_tensile_surface_stress_averaged_over_directions_N_per_m": 1.6, "outer_atoms_move_out_from_slab_middle_A": [{"Y": -0.12}, {"Y": -0.47}]}, "structure": {"cell": {"a": 7.879}, "sites": [["Y", "16c", 0.0447, 0.0447, 0.0447], ["C", "12a", 0.375, 0, 0.25]], "relaxed_in": "r²SCAN", "starting_structure": "a calculated one from the Alexandria database", "slab": {"atoms": 84, "thickness_A": 19.3, "surface_cell": {"a": 6.82, "b": 11.14, "gamma": 90.0}}}, "ground_state": {"method": "r²SCAN", "program": "dft", "energy_above_hull_meV_per_atom": 52, "magnetic_order": "none"}, "notes_on_the_results": {"notes": ["Once relaxed, the slab seems to have an electric field inside, which tilts its levels from one face to the other. So its levels are unreliable, and aren't given as values.", "The slab has no gap, because its faces have states of their own or charge passes between them. Moments or a larger reconstruction could open a gap and lower the energy.", "Another cut of this face, which the learned potential puts about as low or lower, wasn't calculated to the end or failed a check."]}, "run_times": {"this_property": ["The learned potential PET-OMat, first guess at the structure, which DFT may not use (14 atoms): 10 s on 4 vCPUs (AMD EPYC).", "The learned potential PET-OMat, screening and relaxations of candidate slabs, 3 runs (at most 128 atoms): from 2.2 min (1 face) to 4.5 min (9 faces) on 16 vCPUs (AMD EPYC), summing to 9.4 min.", "r²SCAN relaxation in a fixed cell, 11 runs (cell with vacuum): from 32 s (42 atoms, 9 k-points, 8 steps) to 4.1 min (84 atoms, 24 k-points, 6 steps) on 16 vCPUs (AMD EPYC), summing to 20 min.", "r²SCAN single point, 24 runs: from 12 s (14 atoms, 165 k-points) to 5.2 min (84 atoms, 40 k-points, cell with vacuum) on 16 vCPUs (AMD EPYC), summing to 44 min.", "r²SCAN single point, 3 runs (14 atoms): from 27 s (144 k-points) to 99 s (768 k-points) on 4 vCPUs (AMD EPYC), summing to 2.6 min.", "r²SCAN single point with band energies, 2 runs (cell with vacuum): 89 s (70 atoms, 16 k-points, bands at 16 k-points) and 5.0 min (84 atoms, 40 k-points, bands at 17 k-points) on 16 vCPUs (AMD EPYC).", "r²SCAN single point with band energies, 2 runs (14 atoms, bands at 1 k-point): 9 s (4×4×4 k-mesh) and 10 s (5×5×5 k-mesh) on 4 vCPUs (AMD EPYC).", "HSE06 single point, 5 runs: from 15 s (14 atoms, 4×4×4 k-mesh) to 3.4 min (56 atoms, 6 k-points, cell with vacuum) on 16 vCPUs (AMD EPYC), summing to 10 min.", "Together these used 24 vCPU-hours.", "These runs were for 6 cuts of its faces together."]}}